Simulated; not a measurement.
{"formula": "CsBeScSe3", "space_group": "Cmcm", "property": "effective masses", "method": {"name": "r²SCAN+rVV10 without spin–orbit coupling or phonons, as the bare bands' conductivity masses, averaged over each edge's carriers at 300 K", "program": "The DFT code and BoltzTraP2 26.3.1", "known_error": "In our tests against HSE06 with spin–orbit coupling, r²SCAN's mean masses were 8% off for the electrons of 12 semiconductors and 13% off for the holes of nine, which were mostly too light."}, "notes": ["A carrier's mass is the harmonic mean over directions.", "The distance to the next band is the least at one k-point, among the states within 0.1 eV of the edge.", "Coordinates of k are in the reciprocal axes of the conventional cell.", "The remaining notes are on the crystal's structure and ground state.", "The gap in r²SCAN+rVV10 is typically 20 to 30% too narrow, by our tests."], "structure": {"cell": {"a": 3.864, "b": 15.814, "c": 10.293}, "sites": [["Cs", "4c", 0, 0.2616, 0.25], ["Be", "4c", 0, 0.5387, 0.25], ["Sc", "4a", 0, 0, 0], ["Se", "4c", 0, 0.9521, 0.25], ["Se", "8f", 0, 0.3885, 0.565]], "relaxed_in": "r²SCAN+rVV10", "starting_structure": "a calculated one, made by putting other elements into a structure from the Materials Project or the Crystallography Open Database and relaxing it with the learned potential PET-OMat"}, "values": {"electron_mass_mₑ": 0.85, "electron_masses_by_direction_mₑ": {"along a": 0.45, "along c": 0.82, "along b": 11}, "electron_density_of_states_mass_mₑ": 2.1, "effective_density_of_conduction_states_at_300_K_per_cm3": 7.8e+19, "conduction_bottom_at": "zone-boundary point k = (0, 1, 0)", "distance_to_the_next_conduction_band_eV": 0.11, "hole_mass_mₑ": 0.55, "hole_masses_by_direction_mₑ": {"along a": 0.21, "along c": 1.5, "along b": 7.6}, "hole_density_of_states_mass_mₑ": 1.1, "effective_density_of_valence_states_at_300_K_per_cm3": 2.9e+19, "valence_top_at": "Γ", "distance_to_the_next_valence_band_eV": 0.16}, "ground_state": {"method": "r²SCAN+rVV10", "program": "dft", "energy_above_hull_meV_per_atom": 0, "magnetic_order": "none"}, "run_times": {"this_property": ["r²SCAN+rVV10 single point with band energies, 6 runs (12 atoms, 48 k-points): from 7 s (bands at 48 k-points) to 39 s (bands at 320 k-points) on 16 vCPUs, summing to 1.9 min.", "BoltzTraP2, band interpolation and Boltzmann transport (12 atoms, 6 bands, 722 irreducible k-points): 21 s on 4 vCPUs (AMD EPYC).", "Together these used 31 vCPU-minutes."]}}